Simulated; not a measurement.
{"formula": "Tl2MgCoF6", "space_group": "Fm-3m", "property": "band gap", "method": {"name": "HSE06, without phonons or spin–orbit coupling, but for the values that name the coupling", "program": "dft", "known_error": "In our tests on 44 magnetic insulators of 3d metals, HSE06 missed the measured gap, mostly an edge of absorption, by 0.7 eV on average, and was usually too wide."}, "notes": ["Whether the gap is direct is judged in the zone of the magnetic cell, which is twice as large as the crystal's primitive cell and folds its bands.", "Excitations within a partly filled d shell can absorb light far below this gap.", "That is with the moments along c, and is only an estimate, since a magnet's band edges may be other states in the two methods.", "The remaining notes are on the crystal's structure and ground state.", "r²SCAN+U can choose the wrong magnetic order, or give one to a crystal that really has none.", "With a U, an order of the d orbitals can distort a crystal far more than it really does."], "values": {"band_gap_eV": 5.0, "gap_type": "direct", "least_direct_gap_eV": 5.0, "band_gap_with_spin_orbit_eV": 4.99, "sizes_of_the_largest_moments_within_atomic_spheres_μB": {"Co": 2.69}}, "structure": {"cell": {"a": 8.216}, "sites": [["Tl", "8c", 0.25, 0.25, 0.25], ["Mg", "4a", 0, 0, 0], ["Co", "4b", 0.5, 0.5, 0.5], ["F", "24e", 0.2467, 0, 0]], "relaxed_in": "r²SCAN+U (U = 2.3 eV on Co)", "starting_structure": "a calculated one from the Alexandria database"}, "ground_state": {"method": "r²SCAN+U", "program": "dft", "energy_above_hull_meV_per_atom": 1, "band_gap_eV": 3.89, "band_gap_with_spin_orbit_eV": 3.88, "magnetic_order": "antiferromagnetic"}, "notes_on_the_results": {"notes": ["The gap with spin–orbit coupling is HSE06's, less the 0.01 eV that the coupling takes from the gap in r²SCAN+U on this structure.", "The remaining notes are on the crystal's structure and ground state.", "The crystal's relaxation began in space group I4/mmm with 10 atoms in the primitive cell, and ended within 0.03 Å of the higher symmetry of space group Fm-3m."]}, "run_times": {"this_property": ["HSE06 single point with band energies (20 atoms, 24 k-points, bands at 5 k-points, spin-polarised): 52 s on 16 vCPUs (Intel Xeon)."]}}